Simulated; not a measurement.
{"formula": "Ca3La2Ir2", "space_group": "C2/m", "property": "relaxed structure and formation energy", "method": {"name": "r²SCAN", "program": "our DFT code", "known_error": "On alloys and other crystals with few anions or none in our tests, it missed measured formation enthalpies by 0.05 eV per atom and volumes by 1.5% on average. Its competing phases and elements may have used any of our builds. Put on one zero, their energies agreed within 0.13 meV per atom in nine of ten, but about one magnetic run in fifty ended in another state."}, "notes": ["A learned potential took the relaxation's first steps, and DFT finished it. No distortion of lower symmetry was looked for, except any that an order of spins or orbitals brings, so the crystal may be unstable against one.", "The values with spin–orbit coupling rest on a further run, with no atom moved. All the others leave it out. In our tests on six compounds, our DFT code and VASP differed by 0.01 eV per atom on average in the coupling's effect on the formation energy.", "The hull is built from a list of measured and predicted phases of these elements, in the same method. Most of those were relaxed by a learned potential and then loosely by DFT, which in a few left the potential's cell as it was.", "In our tests the cohesive energies of 22 transition metals missed by 0.4 eV per atom on average, and a compound carries its elements' errors in proportion.", "The states at the Fermi level are averaged over about 0.1 eV.", "A label such as Ca1 counts that element's sites, in the structure's order.", "The formation energy is relative to fcc Ca, double hcp La and fcc Ir.", "Our list of phases has no other structure of this formula, so none was compared."], "structure": {"cell": {"a": 13.001, "b": 4.053, "c": 8.581, "beta": 111.72}, "sites": [["Ca", "2a", 0, 0, 0], ["Ca", "4i", 0.1321, 0, 0.4235], ["La", "4i", 0.3267, 0, 0.1861], ["Ir", "4i", 0.313, 0, 0.803]], "relaxed_in": "r²SCAN", "before_relaxation": {"source": "a calculated one from the Alexandria database", "space_group": "C2/m", "cell": {"a": 12.931, "b": 4.087, "c": 8.568, "beta": 111.73}, "sites": [["Ca", "2a", 0, 0, 0], ["Ca", "4i", 0.132, 0, 0.4258], ["La", "4i", 0.3294, 0, 0.1849], ["Ir", "4i", 0.3134, 0, 0.8036]]}}, "values": {"formation_energy_eV_per_atom": -0.493, "energy_above_hull_meV_per_atom": 0, "cohesive_energy_eV_per_atom": 4.54, "band_gap_eV": 0.0, "states_at_fermi_level_per_eV_per_atom": 0.4, "unenhanced_sommerfeld_coefficient_mJ_per_K2_per_mol_of_atoms": 0.94, "density_g_per_cm3": 6.19, "volume_Å3_per_atom": 30.0, "magnetic_order": "none", "formation_energy_with_spin_orbit_eV_per_atom": -0.468, "band_gap_with_spin_orbit_eV": 0.0, "states_at_fermi_level_with_spin_orbit_per_eV_per_atom": 0.42, "dimensions_of_bonding": 3, "is_polar": false, "nearest_neighbours_Å": {"La–Ir": 2.75, "Ca–Ir": 3.07}, "neighbours": {"Ca1": "4 Ir at 3.14 Å, 2 Ca at 3.40 Å and 4 La at 3.79 Å", "Ca2": "3 Ir (2 at 3.07 and 1 at 3.23 Å), 3 Ca (1 at 3.40 and 2 at 3.50 Å) and 3 La (2 at 3.78 and 1 at 3.79 Å)", "La": "3 Ir (2 at 2.75 and 1 at 3.23 Å, the nearest two 95° apart), 2 La at 3.68 Å and 5 Ca (2 at 3.78 and 3 at 3.79 Å)", "Ir": "3 La (2 at 2.75 and 1 at 3.23 Å) and 5 Ca (2 at 3.07, 2 at 3.14 and 1 at 3.23 Å)"}, "lowest_mixture_of_other_formulas": [{"formula": "Ca2LaIr", "space_group": "Cmcm", "share_of_atoms": 0.857, "formation_energy_eV_per_atom": -0.44, "structure_is_from": "OQMD"}, {"formula": "LaIr", "space_group": "P6_3/mmc", "share_of_atoms": 0.143, "formation_energy_eV_per_atom": -0.8, "structure_is_from": "Alexandria"}], "energy_above_that_mixture_meV_per_atom": -2}, "notes_on_the_results": {"notes": ["The relaxed crystal is itself among the listed phases, one from Alexandria.", "No lower state came from starting with parallel spins."]}, "run_times": {"relaxation_and_ground_state": ["The learned potential PET-MAD, first guess at the structure, which DFT may not use (7 atoms): 10 s on 4 vCPUs (AMD EPYC).", "Our DFT code, r²SCAN single point, 4 runs (7 atoms): from 11 s (144 k-points, light settings) to 35 s (60 k-points, spin-polarised) on 4 vCPUs (AMD EPYC), summing to 88 s.", "Our DFT code, r²SCAN single point (7 atoms, 441 k-points): 12 s on 16 vCPUs (AMD EPYC).", "Our DFT code, r²SCAN relaxation (7 atoms, 225 k-points, 6 steps): 13 s on 16 vCPUs (AMD EPYC).", "Our DFT code, r²SCAN single point with band energies (7 atoms, 240 k-points, bands at 314 k-points): 13 s on 16 vCPUs (AMD EPYC).", "Our DFT code, r²SCAN single point with density of states (7 atoms, 108 k-points, 864-point k-mesh for the density of states): 11 s on 16 vCPUs (AMD EPYC).", "Our DFT code, r²SCAN+SOC single point with density of states (7 atoms, 108 k-points, 864-point k-mesh for the density of states): 27 s on 16 vCPUs (AMD EPYC).", "Together these used 27 vCPU-minutes."]}}